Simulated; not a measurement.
{"formula": "Cu2InGaS4", "space_group": "I-4", "property": "surface energy and band edges", "of": {"face": "(1 1 2)", "terminations": ["Cu2InGa, with S at 0.65 Å beneath it as cut", "3 S, with S at 0.18 Å beneath it as cut"]}, "method": {"name": "r²SCAN on a slab", "program": "dft"}, "notes": ["The cut breaks 3.9 Cu–S (2.30 to 2.32 Å), 2.0 Ga–S (2.30 Å) and 2.0 In–S (2.48 Å) bonds per nm², for the two new faces together.", "The slab's two sides differ, so its energy and stress are their means, and any pair of numbers is in the order of the terminations.", "The slab is bare and stoichiometric. A learned potential (PET-OMat) chose its cut.", "The remaining notes are on the crystal's structure and ground state.", "r²SCAN puts Cu's and Ag's filled d levels too high, so such a compound's gap is typically 0.6 to 1.1 eV too narrow, and can close."], "caution": "Some of these results are doubtful; see the notes after them.", "structure": {"cell": {"a": 5.416, "c": 10.839}, "sites": [["Cu", "2a", 0, 0, 0], ["Cu", "2c", 0, 0.5, 0.25], ["In", "2b", 0, 0, 0.5], ["Ga", "2d", 0, 0.5, 0.75], ["S", "8g", 0.2342, 0.2363, 0.8685]], "relaxed_in": "r²SCAN", "starting_structure": "a calculated one from the Open Quantum Materials Database", "slab": {"atoms": 48, "thickness_A": 18.8, "surface_cell": {"a": 6.64, "b": 7.66, "gamma": 90.0}}}, "values": {"mean_surface_energy_J_per_m2": null, "ionisation_energy_eV": null, "electron_affinity_eV": null}, "ground_state": {"method": "r²SCAN", "program": "dft", "energy_above_hull_meV_per_atom": 4, "magnetic_order": "none"}, "notes_on_the_results": {"notes": ["As cut, the slab seems to have an electric field inside, from a polar cut or from charge that passes between its sides, and it wasn't relaxed. Another termination of this face needn't have one. Such a field tilts a slab's levels, and makes its energy depend on its thickness. So its figures are unreliable, and none is given as a value."], "on_the_method": {"known_error": "None applies, since it gives no value."}}, "run_times": {"this_property": ["The learned potential PET-OMat, first guess at the structure, which DFT may not use (8 atoms): 9 s on 4 vCPUs (AMD EPYC).", "The learned potential PET-OMat, screening and relaxations of candidate slabs, 4 runs (at most 128 atoms): from 41 s (1 face) to 8.4 min (14 faces) on 16 vCPUs (AMD EPYC), summing to 12 min.", "r²SCAN single point, 18 runs: from 20 s (24 atoms, 30 k-points, cell with vacuum) to 4.4 min (48 atoms, 72 k-points, cell with vacuum) on 16 vCPUs (AMD EPYC), summing to 22 min.", "r²SCAN single point, 7 runs: from 17 s (8 atoms, 225 k-points) to 33 s (24 atoms, 9 k-points, cell with vacuum) on 4 vCPUs (AMD EPYC), summing to 3.1 min.", "r²SCAN relaxation in a fixed cell, 8 runs (cell with vacuum): from 33 s (24 atoms, 20 k-points, 5 steps) to 90 s (72 atoms, 10 k-points, 5 steps) on 16 vCPUs (AMD EPYC), summing to 7.0 min.", "r²SCAN single point with band energies, 4 runs (cell with vacuum): from 66 s (40 atoms, 25 k-points, bands at 20 k-points) to 3.3 min (72 atoms, 12 k-points, bands at 22 k-points) on 16 vCPUs (AMD EPYC), summing to 7.1 min.", "r²SCAN single point with band energies, 2 runs (8 atoms, bands at 1 k-point): 9 s (5×5×5 k-mesh) and 12 s (128 k-points) on 4 vCPUs (AMD EPYC).", "HSE06 single point (8 atoms, 5×5×5 k-mesh): 19 s on 16 vCPUs (AMD EPYC).", "HSE06 single point, 4 runs (cell with vacuum): from 7.3 min (24 atoms, 9 k-points) to 39 min (48 atoms, 6 k-points) on 16 vCPUs (AMD EPYC), summing to 64 min.", "Together these used 30 vCPU-hours.", "These runs were for 5 cuts of its faces together."]}}